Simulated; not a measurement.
{"formula": "Cs2AuBrF8", "space_group": "Immm", "property": "band gap", "method": {"name": "HSE06, without phonons or spin–orbit coupling, but for the values that name the coupling", "program": "dft", "known_error": "In our one test on a compound with trivalent Cu, Ag or Au, the mixed-valent AgO, HSE06's gap was a few tenths of an eV narrower than the measured one, though it often overstates other metals' gaps between d levels."}, "notes": ["If this gap lies between the filled and the empty d levels of Au, excitations within that shell can absorb light far below it.", "The change that spin–orbit coupling makes to the gap is from HSE06 made self-consistent with it.", "Coordinates of k are in the reciprocal axes of the conventional cell."], "structure": {"cell": {"a": 5.413, "b": 6.723, "c": 12.59}, "sites": [["Cs", "4i", 0, 0, 0.2179], ["Au", "2b", 0, 0.5, 0.5], ["Br", "2d", 0.5, 0, 0.5], ["F", "4g", 0, 0.2155, 0], ["F", "4j", 0.5, 0, 0.3472], ["F", "8l", 0, 0.3021, 0.3886]], "relaxed_in": "r²SCAN", "starting_structure": "a calculated one, made by putting other elements into a structure from the Materials Project or the Crystallography Open Database and relaxing it with the learned potential PET-OMat"}, "values": {"band_gap_eV": 4.25, "gap_type": "direct", "valence_top_at": "zone-boundary point k = (0.5, 0, 0.5)", "conduction_bottom_at": "zone-boundary point k = (0.5, 0, 0.5)", "least_direct_gap_eV": 4.25, "band_gap_with_spin_orbit_eV": 4.33, "least_direct_gap_with_spin_orbit_eV": 4.33}, "ground_state": {"method": "r²SCAN", "program": "dft", "energy_above_hull_meV_per_atom": 0, "band_gap_eV": 2.74, "band_gap_with_spin_orbit_eV": 2.79, "magnetic_order": "none"}, "notes_on_the_results": {"notes": ["The conduction bands are as low at the zone-boundary point k = (0, 0, 1), to within 0.01 eV.", "In hindsight, the test on AgO probably shows no error of HSE06's."]}, "run_times": {"this_property": ["HSE06 single point with band energies, 2 runs (12 atoms): 13 s (16 k-points, bands at 2 k-points) and 32 s (48 k-points, bands at 4 k-points) on 16 vCPUs (Intel Xeon).", "HSE06+SOC single point with band energies (12 atoms, 16 k-points, bands at 2 k-points): 79 s on 16 vCPUs (Intel Xeon).", "Together these used 33 vCPU-minutes."]}}